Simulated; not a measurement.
{"material": "amorphous Ga₂Ti₂O₇ on monolayer WS₂", "family": "amorphous insulators on monolayer channels", "design": {"channel": "WS2", "host": "Ga", "guest": "Ti", "share": 0.5, "nitrogen": 0}, "what": "one cell of amorphous Ga₂Ti₂O₇", "formula": "Ga20Ti20O70", "method": "Quenched from the melt with the learned potential PET-MAD, which also gave the vibrations, and relaxed with its cell in r²SCAN (our DFT code). The gap with vibrations is from one snapshot, so its difference from the gap at rest is noisy. A gap is at Γ. It passes over one filled level for every 20 anions, and up to as many empty ones that are spread over fewer than ten atoms. The optical permittivity is from r²SCAN in VASP.", "check_against_measurements": {"summary": "This method failed its check, against 20 barriers for holes by photoemission on MoS₂ and WS₂ of one or more layers. A change of insulator was 1.31 eV off (root mean square), where 0.5 was allowed and predicting no change gives 1.28. The values were 1.0 eV off, and the worst, one each of TiO₂ and ZnO, 2.5 eV. Three changes of channel on silica were 0.95 eV off, against 0.57. Six conduction edges by internal photoemission were from 0.4 eV too low to 1.4 eV too high. These figures are from before hydrogen was tethered to the anions in the melt. The channel's gap, which the barrier for electrons subtracts, is unchecked, as are the density, the permittivity and the bonds.", "properties": {}}, "caveats": ["By our own rule, a cell is partly crystallised if its cations' strongest Bragg peak is over half a perfect crystal's. Glassy ones have 0.15 to 0.4 of it, and some lie between.", "The hybrid's gaps of these glasses can miss those of real films by about 2 eV either way. Silica's is 9.9 eV against a measured 8.9 (Afanas'ev and Stesmans, 2000)."], "quench_ps": 15.0, "partly_crystallised": false, "density_g_cm3": 3.982, "optical_permittivity_zz": 3.978, "gap_ev": {"r2scan": 3.556, "hse06": 4.823, "dielectric_dependent_pbe0": 5.608, "dielectric_dependent_pbe0_with_vibrations": 5.162}, "cations": {"Ga": {"anions_around": 4.35, "median_bond_angstrom": 1.878}, "Ti": {"anions_around": 5.05, "median_bond_angstrom": 1.895}}, "largest_force_left_ev_angstrom": 0.054, "structure_from_learned_potential": {"lattice_angstrom": [[11.351, 0.0, 0.0], [0.0, 11.351, 0.0], [0.0, 0.0, 11.351]], "sites_fractional": [["O", 0.4555, 0.993, 0.3924], ["Ti", 0.306, 0.212, 0.1941], ["O", 0.4996, 0.2605, 0.8154], ["O", 0.0824, 0.9025, 0.0431], ["O", 0.1112, 0.4304, 0.5751], ["Ti", 0.8574, 0.2093, 0.8943], ["Ti", 0.1656, 0.8488, 0.8813], ["Ti", 0.514, 0.2253, 0.9908], ["Ti", 0.4189, 0.8848, 0.7491], ["O", 0.8236, 0.9001, 0.9341], ["Ga", 0.2446, 0.7231, 0.6], ["O", 0.2025, 0.4388, 0.9505], ["O", 0.8704, 0.898, 0.1726], ["O", 0.5626, 0.5082, 0.764], ["O", 0.3611, 0.0362, 0.7366], ["O", 0.6636, 0.6925, 0.9283], ["Ga", 0.7613, 0.0023, 0.1015], ["O", 0.1804, 0.1713, 0.0614], ["O", 0.3248, 0.2286, 0.3507], ["O", 0.2736, 0.7962, 0.452], ["Ga", 0.1976, 0.0127, 0.0646], ["Ga", 0.5194, 0.2912, 0.4878], ["Ga", 0.3095, 0.7162, 0.1051], ["O", 0.6322, 0.2533, 0.3728], ["O", 0.6442, 0.3465, 0.594], ["O", 0.1077, 0.9882, 0.8263], ["O", 0.7393, 0.7948, 0.4194], ["Ga", 0.3255, 0.4469, 0.0635], ["O", 0.041, 0.838, 0.372], ["O", 0.456, 0.7076, 0.7702], ["Ti", 0.3996, 0.5182, 0.3222], ["Ga", 0.7052, 0.7318, 0.0836], ["O", 0.2518, 0.2307, 0.8222], ["O", 0.2347, 0.5092, 0.3863], ["O", 0.0002, 0.2714, 0.9023], ["Ti", 0.7701, 0.114, 0.3997], ["O", 0.4502, 0.7435, 0.0235], ["Ga", 0.4926, 0.6026, 0.647], ["O", 0.9786, 0.4495, 0.2686], ["O", 0.9966, 0.9293, 0.6113], ["Ga", 0.5358, 0.0307, 0.2523], ["O", 0.4311, 0.425, 0.4788], ["O", 0.2178, 0.6886, 0.9718], ["O", 0.3321, 0.5829, 0.6135], ["Ti", 0.8766, 0.8368, 0.3221], ["Ga", 0.2722, 0.4393, 0.5423], ["Ga", 0.001, 0.3001, 0.5333], ["Ga", 0.1553, 0.2784, 0.9403], ["O", 0.4477, 0.5092, 0.9715], ["O", 0.6196, 0.6493, 0.56], ["O", 0.8653, 0.6952, 0.0693], ["Ti", 0.0055, 0.5541, 0.6212], ["O", 0.5393, 0.9033, 0.8591], ["Ga", 0.0449, 0.9791, 0.4665], ["Ti", 0.3617, 0.1937, 0.7227], ["O", 0.6966, 0.0577, 0.2507], ["O", 0.2539, 0.0429, 0.2185], ["O", 0.442, 0.9156, 0.191], ["O", 0.873, 0.1033, 0.7743], ["O", 0.0575, 0.161, 0.6005], ["O", 0.4883, 0.4196, 0.2443], ["O", 0.2531, 0.8119, 0.7356], ["O", 0.3007, 0.9201, 0.9717], ["Ti", 0.5074, 0.6348, 0.9084], ["Ga", 0.6917, 0.8439, 0.8558], ["O", 0.8496, 0.2485, 0.455], ["O", 0.7324, 0.8377, 0.7039], ["O", 0.4806, 0.1654, 0.581], ["O", 0.256, 0.7992, 0.2375], ["O", 0.377, 0.2901, 0.047], ["Ti", 0.7492, 0.745, 0.5823], ["O", 0.6328, 0.295, 0.0713], ["Ga", 0.1288, 0.4041, 0.3058], ["Ti", 0.651, 0.6413, 0.3642], ["O", 0.7449, 0.3199, 0.8375], ["O", 0.8163, 0.1283, 0.0241], ["Ti", 0.9646, 0.5826, 0.1861], ["O", 0.1069, 0.6632, 0.531], ["O", 0.9003, 0.0129, 0.3915], ["O", 0.2259, 0.3604, 0.1851], ["O", 0.028, 0.7555, 0.8848], ["Ti", 0.0098, 0.0495, 0.7115], ["O", 0.4867, 0.6395, 0.3688], ["O", 0.8853, 0.6847, 0.2936], ["Ga", 0.7682, 0.3885, 0.4919], ["O", 0.6465, 0.8869, 0.0769], ["Ti", 0.3155, 0.9269, 0.3205], ["O", 0.4757, 0.1712, 0.1976], ["O", 0.8745, 0.6539, 0.6009], ["O", 0.8984, 0.422, 0.5856], ["O", 0.5142, 0.0729, 0.9987], ["O", 0.6849, 0.0446, 0.5054], ["Ti", 0.15, 0.7157, 0.369], ["Ga", 0.5285, 0.0187, 0.5359], ["Ti", 0.9406, 0.8245, 0.0072], ["Ga", 0.585, 0.2959, 0.2236], ["O", 0.7162, 0.5005, 0.392], ["Ga", 0.4778, 0.9124, 0.0232], ["O", 0.1993, 0.0242, 0.4428], ["O", 0.2843, 0.2729, 0.591], ["O", 0.331, 0.5713, 0.1735], ["O", 0.0068, 0.5354, 0.0327], ["O", 0.4913, 0.8837, 0.6125], ["Ti", 0.6194, 0.3587, 0.7547], ["Ga", 0.2195, 0.1846, 0.4667], ["O", 0.0963, 0.2738, 0.3998], ["O", 0.055, 0.5573, 0.7692], ["Ti", 0.1064, 0.5749, 0.9229], ["O", 0.6556, 0.6533, 0.209], ["O", 0.1033, 0.6443, 0.2317]]}, "structure_after_r2scan": {"lattice_angstrom": [[11.299, -0.162, -0.175], [-0.162, 11.283, 0.232], [-0.175, 0.232, 11.364]], "sites_fractional": [["O", 0.4648, 0.986, 0.3932], ["Ti", 0.3113, 0.2074, 0.2022], ["O", 0.5102, 0.2637, 0.815], ["O", 0.0823, 0.9014, 0.0408], ["O", 0.1113, 0.4281, 0.5759], ["Ti", 0.8644, 0.2096, 0.8844], ["Ti", 0.16, 0.8489, 0.8785], ["Ti", 0.511, 0.2352, 0.9878], ["Ti", 0.414, 0.8865, 0.7504], ["O", 0.8229, 0.9056, 0.9284], ["Ga", 0.2434, 0.7203, 0.6041], ["O", 0.2, 0.4375, 0.9595], ["O", 0.8713, 0.897, 0.1694], ["O", 0.5694, 0.5173, 0.7694], ["O", 0.3546, 0.0357, 0.742], ["O", 0.662, 0.701, 0.9298], ["Ga", 0.7656, 0.009, 0.1044], ["O", 0.1864, 0.1681, 0.0676], ["O", 0.3373, 0.2148, 0.3708], ["O", 0.2769, 0.7915, 0.4528], ["Ga", 0.2025, 0.0077, 0.0724], ["Ga", 0.4755, 0.2738, 0.46], ["Ga", 0.3068, 0.7248, 0.0998], ["O", 0.6238, 0.2661, 0.3819], ["O", 0.6415, 0.3536, 0.6009], ["O", 0.1082, 0.9921, 0.8219], ["O", 0.7477, 0.7925, 0.4171], ["Ga", 0.3298, 0.4485, 0.0687], ["O", 0.0447, 0.827, 0.3712], ["O", 0.4528, 0.7105, 0.7709], ["Ti", 0.3967, 0.5214, 0.3167], ["Ga", 0.7038, 0.7401, 0.0844], ["O", 0.2709, 0.2338, 0.8321], ["O", 0.223, 0.5278, 0.3809], ["O", 0.0118, 0.2661, 0.892], ["Ti", 0.7811, 0.1019, 0.3987], ["O", 0.4504, 0.7438, 0.0207], ["Ga", 0.496, 0.6105, 0.6517], ["O", 0.9781, 0.4448, 0.2623], ["O", 0.9868, 0.9253, 0.6116], ["Ga", 0.5403, 0.0275, 0.2512], ["O", 0.4149, 0.4242, 0.4669], ["O", 0.2117, 0.6891, 0.968], ["O", 0.3352, 0.5831, 0.6136], ["Ti", 0.8821, 0.8261, 0.3183], ["Ga", 0.2694, 0.4434, 0.5435], ["Ga", 0.9996, 0.3015, 0.5266], ["Ga", 0.1658, 0.2747, 0.9394], ["O", 0.4515, 0.5045, 0.9735], ["O", 0.6187, 0.6569, 0.5584], ["O", 0.8606, 0.6954, 0.0674], ["Ti", 0.0008, 0.5496, 0.6179], ["O", 0.5388, 0.9134, 0.8593], ["Ga", 0.0492, 0.9599, 0.4682], ["Ti", 0.37, 0.1943, 0.7265], ["O", 0.7009, 0.0646, 0.2491], ["O", 0.2579, 0.0381, 0.2276], ["O", 0.4445, 0.9113, 0.1929], ["O", 0.8704, 0.1047, 0.7652], ["O", 0.0623, 0.1621, 0.599], ["O", 0.4871, 0.4266, 0.2404], ["O", 0.247, 0.8109, 0.7355], ["O", 0.299, 0.9144, 0.9835], ["Ti", 0.5067, 0.6372, 0.9113], ["Ga", 0.6881, 0.8519, 0.8497], ["O", 0.8495, 0.2431, 0.4482], ["O", 0.7267, 0.8409, 0.6998], ["O", 0.4824, 0.1612, 0.5825], ["O", 0.2601, 0.7934, 0.2397], ["O", 0.3777, 0.2905, 0.0565], ["Ti", 0.7534, 0.7491, 0.5833], ["O", 0.631, 0.3, 0.0746], ["Ga", 0.1284, 0.4055, 0.302], ["Ti", 0.649, 0.6433, 0.3664], ["O", 0.7599, 0.3281, 0.8361], ["O", 0.8192, 0.1333, 0.0187], ["Ti", 0.9583, 0.5819, 0.1797], ["O", 0.1056, 0.6599, 0.5314], ["O", 0.9066, 0.0042, 0.3879], ["O", 0.2388, 0.3576, 0.2013], ["O", 0.0199, 0.76, 0.88], ["Ti", 0.0044, 0.0487, 0.7063], ["O", 0.4822, 0.6429, 0.3665], ["O", 0.8835, 0.6738, 0.2928], ["Ga", 0.7511, 0.3725, 0.484], ["O", 0.6469, 0.8953, 0.0774], ["Ti", 0.3224, 0.9176, 0.3291], ["O", 0.4765, 0.1724, 0.2129], ["O", 0.8737, 0.653, 0.6095], ["O", 0.8948, 0.4192, 0.5704], ["O", 0.5038, 0.0814, 0.0066], ["O", 0.6916, 0.035, 0.5056], ["Ti", 0.1571, 0.7008, 0.3631], ["Ga", 0.5352, 0.0202, 0.5385], ["Ti", 0.9384, 0.8261, 0.0023], ["Ga", 0.5856, 0.3047, 0.2253], ["O", 0.7116, 0.5034, 0.393], ["Ga", 0.4799, 0.9153, 0.0235], ["O", 0.2006, 0.0173, 0.4526], ["O", 0.2889, 0.2729, 0.5962], ["O", 0.3245, 0.5755, 0.1679], ["O", 0.9965, 0.5338, 0.0271], ["O", 0.4829, 0.8864, 0.6155], ["Ti", 0.6298, 0.3693, 0.7536], ["Ga", 0.2144, 0.178, 0.4788], ["O", 0.1017, 0.2748, 0.4006], ["O", 0.0548, 0.553, 0.7672], ["Ti", 0.1018, 0.57, 0.9224], ["O", 0.6506, 0.6648, 0.2115], ["O", 0.0962, 0.6534, 0.2184]]}, "run_times": ["r²SCAN and HSE06 on the channel in our DFT code, 2 runs (3 to 12 atoms): 22 to 28 s each on 16 vCPUs (AMD EPYC, Intel Xeon).", "melt, quench and vibrations of the glass with PET-MAD, 6 runs (110 atoms): 2,395 to 4,242 s each on 4 vCPUs (AMD EPYC).", "r²SCAN relaxation of the glass in our DFT code, 6 runs (110 atoms): 220 to 949 s each on 16 vCPUs (AMD EPYC, Intel Xeon).", "levels of the glass in our DFT code, once with HSE06 and twice with dielectric-dependent PBE0, 6 runs (110 atoms): 337 to 811 s each on 16 vCPUs (AMD EPYC, Intel Xeon).", "melt and quench of the film with PET-MAD, 16 runs (133 atoms): 2,153 to 2,574 s each on 4 vCPUs (AMD EPYC).", "relaxation of the sheet on the film with PET-MAD and D3, 16 runs (169 atoms): 456 to 1,053 s each on 4 vCPUs (AMD EPYC).", "r²SCAN+rVV10 relaxation of the stack in our DFT code, 16 runs (169 atoms): 63 to 134 s each on 16 vCPUs (AMD EPYC, Intel Xeon)."]}